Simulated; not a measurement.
{"step": "Co(iPr-amd)2* → Co(iPr-amd)* + iPr-amd*", "covered_by": "I*, 6 in the cell, or 3.8 a nm²", "abbreviations": {"iPr-amd": "N,N'-diisopropylacetamidinate, C8H17N2"}, "face": "CoSi(100)", "about": "Part of a network of reactions for the thermal atomic layer deposition of CoSi on itself. The slab was cut from the crystal at rev-vdW-DF2's lattice (a = 4.419 Å), and is 7.5 Å thick, with its lowest 50% of atoms held and Co and Si outermost. In rev-vdW-DF2 it had the lowest surface energy, by only 1 to 3%, of 29 endings of 6 low-index faces that aren't polar, each in its smallest cell, at chemical potentials midway between those of the film's equilibria with its two neighbouring solids. In rev-vdW-DF2's tests of this slab with Cl, CO and an adatom, a finer k-mesh than the energies' moved an energy of adsorption by up to 0.008 eV (0.5%), a wider cell (where the site was the same) by 0.005 eV (0.3%), and more held layers by 0.01 eV (0.7%), where the percentages are of those energies' mean size. The clean slab has no moment in rev-vdW-DF2, but r²SCAN+rVV10 has a magnetic state that is 20 meV an atom lower, which isn't used.", "method": "Plane-wave PAW DFT in our DFT code. rev-vdW-DF2 made the structures and vibrations, from starts that learned potentials proposed, and r²SCAN+rVV10, optB88-vdW and RPBE are single points on those structures. optB88-vdW is close kin to rev-vdW-DF2, so their agreement shows little. RPBE has no dispersion, so it binds large fragments too weakly, to the slab and to each other. A star marks what is adsorbed. Energies are electronic, with no zero-point energy unless they say so. PET-MAD ran with D3 dispersion. The slab is Co64Si64, with its lowest 64 atoms held, in a cell of 1.56 nm² by 27.5 Å, with a dipole correction. Its k-mesh is 2×2 shifted for structures and 2×2 shifted for energies, which are extrapolated from a Gaussian smearing of 0.2 eV. Each energy had a search for lower electronic states. rev-vdW-DF2's also tested for a magnet, and the other methods have spin only where it found one. In a bond or a structure the slab's atoms are marked (s) and the layer's (l), and z is from the slab's highest atom under the layer alone. Atoms count as bonded within 1.22 times the sum of their covalent radii plus 0.1 Å, and hollows of different stacking aren't told apart. Wavenumbers are with the slab held still, so by the reduced mass the stretch of a bond to one of its atoms is too low, by up to about half where that atom is much the lighter. The layer is held still too, so the stretch of a heavy atom's bond to one of its light atoms can be several times too low. The layer's copies are spectators, and whatever the equation names is added to them. Every structure has that same count, which stay whole on the slab but are arranged anew, and its energy is taken against the layer alone, as its own search arranged it, which needn't be the lowest way. What is added can squeeze the spectators into the rest of a small cell, which can cost more than on a wide face at this coverage. Only a metal atom that is added, bare or in a complex, may bond to spectators, and not if one of its ligands is their like. Any other bond to one counts as another species, and so as another step. Whether such a layer would form, or last at a process's temperature, isn't tested here. Each reactant and product is at its lowest found, in a cell of its own with the whole layer. But Co(iPr-amd)2* was sought by landing the free molecule, so a lower form may lie behind a barrier. A path may pass through such a form, and the values still count from the given one.", "the_layer_alone_in_rev-vdW-DF2": {"copies_by_their_bonds": {"I to 1 Co and 1 Si": 6}}, "search": "The learned potential PET-MAD began 32 scans, tried tops in 80 further arrangements of the spectators, and refined the lowest. DFT tried 1 of its lowest paths, and a lower one may exist. Moves between sites, of the spectators too, are taken to be faster than the step.", "known_errors": ["Against 15 barriers of small molecules on Ru, Rh, Ir and NiAl, derived from measurements (three are those of functionals that match molecular beams, one of them RPBE), the mean absolute error was 0.41 eV (46% of the mean size) in rev-vdW-DF2, 0.50 (55%) in r²SCAN+rVV10, 0.35 (39%) in optB88-vdW and 0.16 (18%) in RPBE. On average rev-vdW-DF2 put the 7 from the gas 0.56 eV (77%) too low, the 5 splittings on the surface 0.29 eV (31%) too low and the 3 recombinations 0.28 eV (22%) too high. In rev-vdW-DF2, 29 differences between them of over 0.2 eV (0.87 on average) were 58% off, and 86% had the right sign. So rev-vdW-DF2 missed our pass mark (0.2 eV and 25%, with differences under 50% off and 85% right in sign). RPBE met it. Trends between faces are barely tested. No measured case had a halogen, a precursor or a large ligand, or was on Mo or a silicide.", "In all 26 whole reactions that were checked against tabulated enthalpies (of metal halides, carbonyls and RuO₄), all four methods put the way from the gaseous precursor to the film too far uphill, by a mean 1.6 to 1.9 eV a molecule (47% to 57% of the mean size). Their spread doesn't show this error, and how it's shared among the steps is unknown.", "That check is of clean faces. Among spectators only two values were checked, water's binding among O on Ru and CO's barrier to burning among O on Rh (with 0.44 of a layer, against the measured 0.5), and the mean absolute error was 0.18 eV (20% of the mean size) in rev-vdW-DF2, 0.33 (37%) in r²SCAN+rVV10, 0.18 (21%) in optB88-vdW and 0.27 (30%) in RPBE. These are too few for a pass.", "A lower arrangement may exist. A fragment that is no step's reactant has seldom had such a start.", "Of 161 random states and tops on covered faces, a search twice as long from another seed found one lower by over 0.1 eV for 29 (18%), by 1.12 eV at most, and only a higher one for 25. It found one for 1 of the 2 that had none.", "In 14 random cases with no spin in the narrower cells, VASP's r²SCAN+rVV10 gave the saddles' heights over their two ends within 0.008 eV of this program's on average (1.0% of their mean size), and 0.04 eV at worst."], "outcome": "The top is a saddle that was converged on DFT's forces, with a negative curvature along its mode. DFT relaxations from its two sides gave the structures before and after it. Those could stop at 0.05 eV/Å, so either may be a shelf and no true minimum. The Co–C distance is already 2.58 Å in the minimum before this saddle, which is past what counts as a bond. ", "top_above_the_reactants_eV": {"covered": {"optB88-vdW": 1.32, "RPBE": 3.33}, "clean": {"rev-vdW-DF2": 0.0, "r²SCAN+rVV10": 0.0, "optB88-vdW": 0.0, "RPBE": 0.0}}, "top_above_the_free_molecule_eV": {"covered": {"optB88-vdW": -1.08, "RPBE": 3.9, "signs": "differ, but only by RPBE's"}, "clean": {"rev-vdW-DF2": -4.35, "optB88-vdW": -4.43, "RPBE": -0.25}}, "entrance": "PET-MAD pressed the molecule through the layer onto the slab and lifted it off in several ways, and DFT relaxed only the highest point of the lowest one or two, with the height of its centre held and springs that keep its bonds from stretching far, which can raise it. A point whose layer then moved by over 0.8 Å is passed over, so the easiest way in may be lower. It lay 3.7 Å from the slab, and at -1.04 eV against the free molecule in rev-vdW-DF2. So no clear barrier over the gas was seen, but the potential may hide one further in.", "rates": {"about": "By transition-state theory, at kT/h over the highest in free energy of the top and the two sides, with no tunnelling, diffusion or count of equivalent paths. Where two fragments meet, a constant is per site, and is to be multiplied by both coverages. The adsorbate's atoms vibrate harmonically on a rigid slab, with imaginary modes and those under 50 cm⁻¹ raised to that, which understates the entropy of what is loosely bound. They leave out the layer's own vibrations and the entropy of its arrangements. The products apart have no energy here, so no rise to them is counted.", "°C": [200, 300, 400], "forward": {"rev-vdW-DF2_zero_point_change_to_the_top_eV": 0.03, "rev-vdW-DF2_prefactor_over_the_top_at_300_°C_per_s": "2.0e+10", "log10_rate_constant_per_s": {"rev-vdW-DF2": [-2.6, -0.4, 1.1], "r²SCAN+rVV10": [-2.2, 0.0, 1.5], "optB88-vdW": [-4.0, -1.6, 0.1], "RPBE": [-25.5, -19.3, -14.9], "range": [23.3, 19.3, 16.4], "range_without_RPBE": [1.8, 1.6, 1.4]}}, "from_the_gas": {"about": "Of an ideal gas that is trapped at every collision, and then either leaves or takes this step, on 15 sites a nm². It assumes a free way to where the path begins, which may be a ready hole in the layer, so the real chance may be orders of magnitude lower.", "collisions_per_site_and_s_at_10_Pa": [4400.0, 4000.0, 3700.0], "log10_chance_per_collision_if_the_way_in_is_free": {"rev-vdW-DF2": [-1.9, -3.3, -4.3], "optB88-vdW": [-0.1, -1.3, -2.6], "RPBE": [-52.5, -45.1, -39.8], "range": [52.4, 43.8, 37.2], "range_without_RPBE": [1.8, 2.0, 1.7]}}}, "in_rev-vdW-DF2": {"apart": {"Co(iPr-amd)2*": "H to 1 Co"}, "along_the_path": {"before": {"eV_against_the_top_on_the_structures_mesh": -0.25, "parting_Co1–C52_Å": 2.58, "bonded": "Co to 1 Co and 2 Si; N to 1 Co and 1 Si"}, "top": {"eV_against_the_top_on_the_structures_mesh": 0.0, "parting_Co1–C52_Å": 2.56, "bonded": "Co to 2 Co and 2 Si; N to 1 Co and 1 Si"}, "after": {"eV_against_the_top_on_the_structures_mesh": -0.04, "parting_Co1–C52_Å": 2.69, "bonded": "Co to 2 Co and 2 Si; N to 1 Co and 1 Si"}}, "at_the_top": {"bonds_to_the_slab_Å": {"Co1–Si(s)": [2.14, 2.32], "Co1–Co(s)": [2.6, 2.8], "N45–Si(s)": [1.86], "N45–Co(s)": [2.2]}, "own_bonds_Å": {"C2–C6": 1.51, "C6–N7": 1.31, "N7–C8": 1.47, "C8–C10": 1.55, "C8–C14": 1.53, "Co1–N18": 1.88, "C6–N18": 1.36, "N18–C19": 1.45, "C19–H20": 1.14, "C19–C21": 1.54, "C19–C25": 1.52, "C29–C33": 1.5, "C33–N34": 1.28, "N34–C35": 1.48, "C35–C37": 1.53, "C35–C41": 1.54, "C33–N45": 1.46, "N45–C46": 1.52, "C46–C48": 1.53, "C46–C52": 1.52}, "bader_charge_e": -0.94, "bader_charges_e": {"Co1": 0.13, "C2": 0.01, "C6": 1.02, "N7": -1.09, "C8": 0.35, "C10": 0.01, "C14": 0.01, "N18": -1.08, "C19": 0.37, "C21": 0.01, "C25": 0.0, "C29": -0.0, "C33": 0.96, "N34": -1.09, "C35": 0.34, "C37": 0.02, "C41": 0.02, "N45": -1.3, "C46": 0.28, "C48": 0.01, "C52": -0.02}, "work_function_eV": {"the_layer_alone": 5.19, "with_it": 4.29}, "moment_of_the_cell_μB": 1.2, "wavenumbers_cm-1": "108i 50 53 74 80 86 101 106 109 119 122 124 132 135 143 147 156 162 171 174 180 194 199 214 218 224 239 243 250 253 259 268 277 305 309 320 343 346 368 380 390 418 425 429 447 454 484 493 508 554 571 592 599 683 687 767 776 807 812 858 862 884 897 898 906 921 928 931 936 939 942 976 983 1003 1006 1018 1048 1074 1086 1090 1096 1101 1114 1125 1125 1131 1138 1148 1169 1175 1182 1271 1289 1295 1303 1315 1324 1330 1334 1335 1342 1344 1346 1349 1355 1357 1361 1367 1374 1400 1410 1413 1419 1421 1423 1427 1427 1432 1433 1437 1440 1442 1444 1447 1450 1456 1462 1464 1469 1532 1613 2459 2748 2904 2920 2931 2938 2946 2946 2948 2951 2952 2956 2959 2977 2980 2994 3001 3007 3010 3010 3012 3021 3022 3023 3026 3028 3029 3037 3039 3043 3048 3049 3064 3128", "to_the_nearest_spectators_Å": ["H9–I(l) 2.60", "H27–I(l) 2.74", "H49–I(l) 2.80"]}}, "notes": ["Each method takes the free molecule at its own lowest spin, with 1 unpaired electron in rev-vdW-DF2, but 3 in r²SCAN+rVV10 and 3 in RPBE. On the surface they all began from rev-vdW-DF2's spin, so one that favours another may bind it too weakly, by up to several tenths of an eV.", "Co(iPr-amd)2* is bound differently on the clean face (Co to 3 Co and 2 Si; N to 1 Si (×2); N to 1 Co (×2)), so the two faces' values are of unlike states.", "The clean face's top is no saddle.", "In RPBE the reactant lies above the free molecule at this structure, so barriers and rates from that state mean little there."], "doubts": ["Some of these results are doubtful; see the notes after them."], "notes_on_the_results": {"doubts": ["Co(iPr-amd)2* has a moment, but r²SCAN+rVV10 would make the whole slab a magnet. So that method ran without spin, and its energy includes rev-vdW-DF2's change with spin, of -0.27 eV.", "Co(iPr-amd)2* on the clean face has a moment, but r²SCAN+rVV10 would make the whole slab a magnet. So that method ran without spin, and its energy includes rev-vdW-DF2's change with spin, of -0.08 eV.", "The top has a moment, but r²SCAN+rVV10 would make the whole slab a magnet. So that method ran without spin, and its energy includes rev-vdW-DF2's change with spin, of -0.02 eV.", "The clean face's top has a moment, but r²SCAN+rVV10 would make the whole slab a magnet. So that method ran without spin, and its energy includes rev-vdW-DF2's change with spin, of -0.08 eV."]}, "run_times": ["a search for a fragment's layers with the learned potential PET-MAD (144 atoms): 2,284 s on 16 vCPUs (AMD EPYC).", "anneals by molecular dynamics, and relaxations with a learned potential, and not DFT (134 atoms): 41 s on one shared H100.", "relaxations with a learned potential, and not DFT (134 atoms): 2 s on one shared H100.", "rev-vdW-DF2 relaxation of a slab in our DFT code, 5 runs (134 atoms): 81 to 178 s each on 16 vCPUs (AMD EPYC, Intel Xeon).", "rev-vdW-DF2 single point on a slab in our DFT code, with a search for lower electronic states, 5 runs (134 to 189 atoms): 124 to 4,796 s each on 16 vCPUs (Intel Xeon).", "a search for a fragment's poses with the learned potential PET-MAD (183 atoms): 3,096 s on 16 vCPUs (AMD EPYC).", "a search for a step's saddles with the learned potential PET-MAD, 2 runs (183 to 189 atoms): 8,205 to 8,229 s each on 16 vCPUs (Intel Xeon).", "a search for a fragment's poses among spectators with the learned potential PET-MAD (189 atoms): 3,812 s on 16 vCPUs (Intel Xeon).", "rev-vdW-DF2 search for a saddle and its ends in our DFT code, with the learned potential PET-MAD choosing the steps, 2 runs (189 atoms): 4,533 to 20,175 s each on 16 vCPUs (Intel Xeon).", "r²SCAN+rVV10 single point on a slab in our DFT code, with a search for lower electronic states, 2 runs (134 to 189 atoms): 298 to 431 s each on 16 vCPUs (Intel Xeon).", "optB88-vdW single point on a slab in our DFT code, with a search for lower electronic states, 2 runs (134 to 189 atoms): 77 to 1,848 s each on 16 vCPUs (AMD EPYC, Intel Xeon).", "RPBE single point on a slab in our DFT code, with a search for lower electronic states, 2 runs (134 to 189 atoms): 64 to 1,118 s each on 16 vCPUs (AMD EPYC, Intel Xeon).", "rev-vdW-DF2 force constants of an adsorbate by finite differences in our DFT code, 10 runs (189 atoms): 2,017 to 9,307 s each on 16 vCPUs (AMD EPYC, Intel Xeon)."]}